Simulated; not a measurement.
{"material": "amorphous SiO₂/largely crystalline HfO₂ with an oxide layer of 75% Po and 25% Dy", "family": "dipole layers between amorphous silica and largely crystalline hafnia", "design": {"dopant": "Dy", "codopant": "Po", "share": 75}, "added_cations_1e14_per_cm2": {"Dy": 1.81, "Po": 5.44}, "method": "Learned potentials made this structure. NEP89 quenched the two films, and PET-MAD relaxed them, and then, with every mass set to 25 u, melted the middle of the stack at 5000 K, held it at 3200 K for 4.5 ps, cooled it to 1400 K in 9 ps and then to 100 K, and relaxed it. r²SCAN in our DFT code at 500 eV (PAW, Γ point, dipole correction) then relaxed it for up to 12 steps, towards 0.12 eV/Å. Atoms tagged 0 stayed where the potentials put them, and those tagged 2 moved as one body. The undoped stacks' and crystalline oxides' values were calculated beforehand in our DFT code, with the same PAW files. A threshold shift is the vacuum step of a blank, which is the same stack with a layer of HfO₂, less this stack's. The learned potential is poor for open 4f shells, so it melted Y in place of Dy, and only the DFT relaxation tells the two apart. There Dy is trivalent, with its 4f electrons held in the core, so their levels are left out of the gap.", "check_against_measurements": "This method missed its check: for six elements, differences between mean shifts were 0.32 V off, where 0.25 was allowed and predicting no change gives 0.44. That supports a large change's direction, and not its size. The other quantities are unchecked. Measured with Dy alone, in other stacks: about −0.25 V from a 1 nm cap, of which an unknown share reached the interface (Van Elshocht et al., Journal of Vacuum Science and Technology B 27, 209, 2009). No measured shift was compared for Po.", "limits": "There is no silicon channel, gate metal or fixed charge, and the layer was put at the interface by hand. The potentials have no explicit long-range electrostatics. PET-MAD's energies favour large dipoles more than r²SCAN's do, so it probably exaggerates differences between layers. The slab's free faces can set its gap. The melt's height is fixed by an assumed volume for each oxide, which the added thickness mostly repeats.", "note": "This is one small glass. Its step scatters from glass to glass by 0.6 to 1.2 V, depending on the layer, so only the mean of many is a prediction. A state's shares are as our DFT code divides it among the atoms, and another division would give other shares.", "caution": "Some of these results are doubtful; see the notes after them.", "zero_of_the_shifts": "The blank only adds HfO₂ to HfO₂, which should shift nothing, yet its vacuum step lies 0.26 ± 0.05 V from that of the stack with no layer, for an unknown cause. So the zero of these shifts is unsure by about that much, and those from the blank were mostly more negative than the measured ones.", "threshold_shift_of_all_cells_V": {"mean": -0.756, "standard_error": 0.068, "cells": 127, "mean_from_the_stack_with_no_layer": -0.495}, "r2SCAN": {"vacuum_step_hafnia_less_silica_eV": -1.706, "slab_gap_eV": 2.838, "highest_filled_state_shares": {"Si": 0.04, "O": 0.94, "Hf": 0.0, "Po": 0.01, "Dy": 0.01}, "lowest_empty_state_shares": {"Si": 0.01, "O": 0.48, "Hf": 0.02, "Po": 0.49, "Dy": 0.01}, "threshold_shift_V": 0.163, "largest_force_left_eV_per_angstrom": 0.293, "dopants": {"Dy": {"effective_coordination_number": 5.6, "oxygen_bond_angstrom": 2.26, "share_of_its_oxygens_on_Si": 0.58, "share_of_its_oxygens_on_Hf": 0.5}, "Po": {"effective_coordination_number": 4.04, "oxygen_bond_angstrom": 2.111, "share_of_its_oxygens_on_Si": 0.27, "share_of_its_oxygens_on_Hf": 0.59}}, "Si_O_Si_bridges": 42, "oxygens_on_one_Si": 12, "O_O_bonds": 0}, "structure_from_the_learned_potentials": {"cell_angstrom": [10.5, 10.5, 29.0], "elements": "Si O Si Si Si O O O O Si O O Si O O O O O Si O O Si O O Si Si O Si O Si O O O O Si O O Si O Si O O O Si Si O Si Si Si O Si O O O Si O O O O O O O O Si O O O O O Si O O Hf O Hf O O O O O O Hf O O O Hf Hf O Hf O O Hf Hf Hf O O Hf O Hf O O Hf Hf Hf O Hf O O O Hf O O Hf Hf Hf O O O O O O Hf O O Hf O O O O O O O O O O Hf O O Hf Hf O O O O Po Po O Po O O Po Dy O O O O O Po Po O O O Dy O O O O", "tags": "00001001110001000001110011011001110110111000011011000011100110111100100022121212221221212222211121112112212222112212212112211122222111111211111111111111111111111111111", "positions_angstrom": [[8.664, 9.329, 6.034], [10.185, 8.838, 5.973], [7.684, 6.596, 5.887], [7.259, 2.282, 8.313], [9.582, 7.426, 10.656], [2.057, 10.131, 5.955], [5.978, 1.662, 7.519], [6.011, 5.269, 20.318], [3.442, 4.683, 12.003], [2.788, 2.346, 8.962], [9.453, 3.037, 5.04], [3.985, 9.291, 7.43], [4.941, 5.082, 6.06], [9.96, 0.596, 10.854], [10.035, 4.465, 7.289], [1.264, 8.725, 8.019], [8.048, 9.364, 7.554], [1.68, 3.224, 8.086], [7.469, 8.053, 8.353], [8.832, 7.208, 16.037], [3.231, 7.542, 9.23], [0.426, 9.97, 11.534], [6.226, 5.941, 5.544], [8.746, 0.332, 5.424], [5.267, 4.388, 8.996], [4.804, 5.552, 11.822], [8.416, 2.32, 7.198], [8.732, 1.66, 10.988], [4.134, 3.268, 9.131], [5.539, 1.998, 5.973], [4.389, 0.881, 5.703], [9.33, 5.953, 11.355], [0.468, 7.204, 9.83], [7.842, 1.531, 9.618], [3.386, 0.126, 6.744], [2.543, 1.752, 10.428], [0.462, 4.679, 9.759], [2.026, 5.938, 5.908], [7.78, 1.292, 12.248], [3.501, 7.393, 13.527], [6.75, 3.744, 8.825], [6.88, 1.986, 5.05], [7.811, 8.13, 5.286], [4.512, 8.522, 8.731], [0.859, 4.606, 8.203], [9.281, 3.202, 11.156], [2.205, 4.821, 13.067], [1.22, 8.806, 6.397], [10.199, 4.535, 11.171], [5.331, 5.359, 10.314], [9.922, 4.499, 5.66], [8.8, 5.603, 5.265], [1.813, 5.718, 7.508], [5.887, 7.891, 8.213], [9.44, 4.138, 15.268], [0.803, 4.424, 12.375], [6.296, 10.477, 18.098], [4.932, 5.23, 7.664], [3.539, 5.602, 5.442], [1.647, 9.363, 10.5], [2.156, 6.443, 13.464], [0.9, 5.006, 5.144], [4.661, 9.515, 10.009], [1.724, 8.135, 9.402], [8.244, 7.896, 9.804], [9.923, 8.634, 11.72], [4.967, 3.49, 5.749], [1.839, 7.519, 5.654], [4.308, 6.885, 14.871], [8.409, 1.913, 5.626], [7.998, 6.759, 7.501], [3.024, 1.074, 7.988], [6.232, 5.257, 22.434], [7.343, 3.507, 22.144], [4.262, 8.848, 15.858], [10.064, 0.005, 21.946], [0.941, 0.089, 18.39], [7.674, 1.758, 23.958], [1.381, 0.04, 12.657], [4.865, 1.755, 23.91], [10.064, 3.5, 21.942], [3.567, 0.004, 23.533], [5.915, 5.164, 12.963], [2.095, 0.004, 22.141], [7.345, 0.009, 22.144], [2.071, 8.808, 18.734], [0.98, 1.754, 22.423], [2.187, 5.71, 16.877], [0.982, 8.754, 22.426], [2.423, 8.755, 23.955], [2.422, 1.757, 23.949], [8.819, 3.504, 23.531], [0.981, 5.253, 22.424], [9.942, 3.358, 19.824], [0.833, 3.502, 18.392], [5.811, 8.727, 20.274], [6.232, 8.759, 22.432], [5.981, 1.805, 20.406], [1.998, 5.28, 18.84], [7.364, 6.962, 18.582], [4.816, 0.007, 21.95], [5.167, 6.981, 19.409], [5.876, 1.627, 17.022], [8.819, 0.007, 23.533], [7.676, 5.256, 23.96], [2.172, 1.81, 18.626], [10.117, 1.755, 23.902], [4.866, 5.256, 23.908], [2.094, 7.004, 22.142], [6.229, 1.758, 22.433], [3.086, 3.747, 19.508], [2.407, 8.617, 16.765], [3.568, 7.004, 23.534], [3.565, 3.504, 23.533], [9.846, 10.442, 19.677], [10.062, 7.003, 21.942], [4.865, 8.754, 23.905], [2.115, 1.961, 16.586], [2.422, 5.254, 23.954], [5.047, 8.016, 17.559], [8.669, 10.17, 14.336], [8.821, 7.005, 23.534], [7.675, 8.761, 23.959], [0.926, 1.783, 20.332], [5.074, 3.529, 19.7], [8.402, 4.63, 14.087], [4.814, 7.005, 21.949], [10.117, 5.253, 23.899], [4.814, 3.505, 21.95], [2.094, 3.506, 22.137], [10.117, 8.75, 23.902], [8.937, 1.71, 19.492], [0.724, 8.644, 20.265], [6.534, 3.191, 18.197], [6.213, 9.007, 14.993], [9.557, 7.004, 19.879], [0.659, 5.376, 20.327], [7.344, 7.008, 22.149], [5.162, 0.078, 19.773], [7.342, 4.983, 17.845], [9.09, 9.883, 17.563], [0.194, 5.165, 15.212], [3.099, 7.023, 19.353], [2.699, 3.996, 14.389], [6.86, 10.108, 13.124], [7.214, 6.239, 14.234], [4.385, 7.112, 12.18], [7.471, 8.625, 17.166], [4.961, 5.213, 18.124], [0.36, 7.014, 18.203], [9.458, 0.841, 15.762], [3.41, 0.09, 11.478], [8.727, 8.777, 19.903], [3.25, 10.216, 19.409], [7.596, 1.518, 16.058], [9.947, 2.677, 14.843], [4.732, 2.901, 15.754], [3.206, 1.82, 14.92], [0.552, 6.971, 16.086], [6.439, 5.525, 15.947], [8.766, 4.226, 16.724], [4.4, 0.373, 16.025], [4.152, 5.062, 16.046], [3.355, 8.937, 13.89], [5.104, 0.602, 13.038], [4.302, 1.815, 18.507], [8.768, 5.021, 19.405]]}, "structure_after_r2SCAN": {"cell_angstrom": [10.5, 10.5, 29.0], "elements": "Si O Si Si Si O O O O Si O O Si O O O O O Si O O Si O O Si Si O Si O Si O O O O Si O O Si O Si O O O Si Si O Si Si Si O Si O O O Si O O O O O O O O Si O O O O O Si O O Hf O Hf O O O O O O Hf O O O Hf Hf O Hf O O Hf Hf Hf O O Hf O Hf O O Hf Hf Hf O Hf O O O Hf O O Hf Hf Hf O O O O O O Hf O O Hf O O O O O O O O O O Hf O O Hf Hf O O O O Po Po O Po O O Po Dy O O O O O Po Po O O O Dy O O O O", "tags": "00001001110001000001110011011001110110111000011011000011100110111100100022121212221221212222211121112112212222112212212112211122222111111211111111111111111111111111111", "positions_angstrom": [[8.664, 9.329, 6.034], [10.185, 8.838, 5.973], [7.684, 6.596, 5.887], [7.259, 2.282, 8.313], [9.544, 7.457, 10.638], [2.057, 10.131, 5.955], [5.978, 1.662, 7.519], [5.691, 5.124, 19.736], [3.178, 4.692, 11.611], [2.787, 2.349, 8.95], [9.453, 3.037, 5.04], [3.985, 9.291, 7.43], [4.941, 5.082, 6.06], [9.868, 0.599, 10.821], [10.035, 4.465, 7.289], [1.264, 8.725, 8.019], [8.048, 9.364, 7.554], [1.68, 3.224, 8.086], [7.469, 8.053, 8.353], [8.531, 7.115, 15.427], [3.21, 7.581, 9.253], [0.335, 10.006, 11.547], [6.226, 5.941, 5.544], [8.746, 0.332, 5.424], [5.286, 4.347, 8.951], [4.614, 5.464, 11.657], [8.416, 2.32, 7.198], [8.633, 1.653, 10.917], [4.161, 3.226, 9.1], [5.539, 1.998, 5.973], [4.389, 0.881, 5.703], [9.196, 5.978, 11.27], [0.442, 7.227, 9.844], [7.748, 1.426, 9.575], [3.386, 0.126, 6.744], [2.505, 1.775, 10.418], [0.383, 4.724, 9.716], [2.026, 5.938, 5.908], [7.665, 1.33, 12.174], [3.291, 7.431, 13.089], [6.786, 3.746, 8.804], [6.88, 1.986, 5.05], [7.811, 8.13, 5.286], [4.512, 8.522, 8.731], [0.859, 4.606, 8.203], [9.087, 3.218, 10.975], [1.997, 4.836, 12.723], [1.22, 8.806, 6.397], [9.999, 4.541, 11.038], [5.375, 5.289, 10.268], [9.922, 4.499, 5.66], [8.8, 5.603, 5.265], [1.813, 5.718, 7.508], [5.887, 7.891, 8.213], [9.137, 4.053, 14.82], [0.563, 4.351, 12.236], [5.995, 10.39, 17.547], [4.932, 5.23, 7.664], [3.539, 5.602, 5.442], [1.578, 9.386, 10.526], [1.93, 6.484, 13.052], [0.9, 5.006, 5.144], [4.705, 9.518, 10.005], [1.696, 8.159, 9.414], [8.212, 7.953, 9.813], [9.88, 8.636, 11.731], [4.967, 3.49, 5.749], [1.839, 7.519, 5.654], [4.004, 6.99, 14.49], [8.409, 1.913, 5.626], [7.998, 6.759, 7.501], [3.024, 1.074, 7.988], [5.877, 5.158, 21.831], [6.988, 3.408, 21.541], [3.954, 8.847, 15.448], [9.71, -0.095, 21.343], [0.613, -0.0, 17.786], [7.319, 1.659, 23.355], [1.21, 0.143, 12.699], [4.51, 1.655, 23.307], [9.709, 3.401, 21.339], [3.212, -0.095, 22.93], [5.456, 5.088, 12.995], [1.74, -0.096, 21.538], [6.99, -0.09, 21.542], [1.719, 8.691, 18.171], [0.625, 1.655, 21.82], [1.955, 5.72, 16.292], [0.627, 8.655, 21.823], [2.068, 8.656, 23.353], [2.067, 1.658, 23.346], [8.464, 3.405, 22.928], [0.626, 5.154, 21.821], [9.657, 3.279, 19.219], [0.521, 3.419, 17.761], [5.49, 8.65, 19.703], [5.877, 8.659, 21.829], [5.636, 1.692, 19.807], [1.72, 5.185, 18.221], [6.954, 6.821, 18.146], [4.461, -0.092, 21.347], [4.827, 6.871, 18.927], [5.585, 1.575, 16.443], [8.464, -0.093, 22.93], [7.321, 5.156, 23.357], [1.84, 1.719, 18.024], [9.762, 1.656, 23.3], [4.511, 5.157, 23.306], [1.739, 6.905, 21.539], [5.874, 1.658, 21.83], [2.72, 3.616, 18.937], [2.076, 8.586, 16.192], [3.213, 6.904, 22.931], [3.21, 3.405, 22.93], [9.518, 10.389, 19.054], [9.707, 6.904, 21.339], [4.51, 8.655, 23.303], [1.743, 1.848, 15.988], [2.068, 5.155, 23.352], [4.737, 8.03, 17.118], [8.553, 10.012, 13.97], [8.466, 6.906, 22.931], [7.32, 8.662, 23.357], [0.59, 1.686, 19.722], [4.694, 3.407, 19.136], [8.121, 4.636, 13.666], [4.459, 6.906, 21.346], [9.762, 5.153, 23.296], [4.459, 3.405, 21.348], [1.74, 3.407, 21.535], [9.762, 8.65, 23.299], [8.618, 1.659, 18.874], [0.343, 8.56, 19.67], [6.159, 3.114, 17.637], [6.05, 8.995, 14.774], [9.22, 6.908, 19.293], [0.366, 5.289, 19.708], [6.989, 6.909, 21.546], [4.785, -0.022, 19.209], [7.013, 4.905, 17.399], [8.737, 9.962, 16.999], [-0.071, 5.038, 14.842], [2.749, 6.953, 18.805], [2.507, 4.018, 14.02], [6.74, 10.137, 12.867], [7.053, 6.283, 13.917], [4.249, 7.06, 11.845], [7.081, 8.638, 16.826], [4.525, 5.138, 17.624], [0.03, 6.945, 17.6], [9.213, 0.822, 15.348], [3.377, 0.058, 11.376], [8.369, 8.692, 19.155], [2.891, 10.093, 18.842], [7.277, 1.393, 15.448], [9.596, 2.61, 14.325], [4.459, 2.872, 15.284], [2.918, 1.818, 14.41], [0.267, 6.88, 15.511], [6.198, 5.661, 15.6], [8.428, 4.108, 16.269], [4.054, 0.362, 15.514], [3.978, 5.055, 15.49], [3.22, 9.006, 13.319], [5.036, 0.677, 12.846], [3.958, 1.688, 17.947], [8.473, 4.942, 18.891]]}, "notes_on_the_results": {"known_limit": "Where our DFT code holds a lanthanide's 4f shell in the core, it uses pslibrary's PAW files with an added f projector. That projector was set by agreement with VASP, so a repeat in VASP isn't wholly independent. "}, "run_times": ["melt and quench of 2 cells with the learned potential PET-MAD, 64 runs (167 atoms): 2,096 to 4,806 s each on 4 vCPUs (AMD EPYC, Intel Xeon).", "r²SCAN relaxation in our DFT code, 128 runs (167 atoms): 538 to 2,374 s each on 16 vCPUs (AMD EPYC, Intel Xeon).", "HSE06 single point in our DFT code, 4 runs (167 atoms): 766 to 1,958 s each on 16 vCPUs (AMD EPYC, Intel Xeon)."]}